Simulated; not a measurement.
{"formula": "TiFeAs", "space_group": "P-62m", "property": "Bader charges", "method": {"name": "r²SCAN, with Bader's analysis of the density", "program": "our DFT code", "known_error": "In our tests on over 100 crystals, our DFT code's and VASP's mean charges of an element differed by 0.01 e in the median, and by about 0.3 e at most, in perchlorates, where our DFT code's match a calculation with all the electrons."}, "notes": ["Sites are numbered by element in the order of the structure's list, and are given only where an element's atoms differ by 0.05 e or more.", "A Bader charge is not an oxidation state: in a salt it's usually smaller, and in an alloy it also counts how the atoms share the space.", "Our own script averages the atoms' charges, and gives any maximum of the density on a bond between two like atoms of a non-metal or metalloid to those atoms.", "Electrons between the atoms, as in an electride, count as an atom's unless the density has a maximum there.", "The remaining notes are on the crystal's structure and ground state.", "r²SCAN puts the magnetic metals Cr, Fe and Co too low in energy beside many of their compounds, so one that has been made can seem unstable, most of all where that element is among its competing phases.", "r²SCAN can give a metal moments that are too large, or that the real one lacks, and can choose the wrong order."], "caution": "The crystal's structure or ground state is in some doubt; see the notes after the results.", "structure": {"cell": {"a": 6.434, "c": 3.493}, "sites": [["Ti", "3f", 0.4066, 0, 0], ["Fe", "3g", 0.7438, 0, 0.5], ["As", "1a", 0, 0, 0], ["As", "2d", "1/3", "2/3", 0.5]], "relaxed_in": "r²SCAN", "starting_structure": "a calculated one from the Materials Project"}, "values": {"mean_charges_e": {"Ti": 1.37, "Fe": -0.01, "As": -1.36}, "charges_of_unlike_sites_e": {"As1": -1.19, "As2": -1.44}, "mean_basin_volumes_Å3": {"Ti": 10.1, "Fe": 12.7, "As": 18.9}}, "ground_state": {"method": "r²SCAN", "program": "our DFT code", "energy_above_hull_meV_per_atom": 28, "magnetic_order": "antiferromagnetic"}, "notes_on_the_results": {"notes": ["The remaining notes are on the crystal's structure and ground state.", "A non-collinear magnetic order, of which none was calculated, is likely to be lower.", "In its magnetic order, a distortion shifts atoms by up to 0.02 Å, which is averaged out in the structure that is given."]}, "run_times": {"this_property": ["Our DFT code, r²SCAN single point with Bader charges (18 atoms, 360 k-points, spin-polarised): 71 s on 16 vCPUs (AMD EPYC)."]}}